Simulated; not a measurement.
{"conductor": "Pt2Al3 (space group P-3m1)", "space_group": "P-3m1 (164)", "shape": "a free-standing (01-12) film", "atoms_in_the_bare_cut's_repeat": "Al9Pt6", "nominal_thickness_nm_at_r²SCAN's_lattice": 0.63, "series": ["The (01-12) films of Pt2Al3 (space group P-3m1)", "Conductors' bare films of about 0.7 nm in thickness"], "about": "The ballistic conductance counts the channels that are open along the current, with the atoms at rest. It's the most that this perfect periodic structure could pass, with ideal contacts, and isn't a resistivity: a real line conducts far less once it's longer than a mean free path, and roughness can scatter its surface's states most.", "method": "Plane-wave PAW DFT in VASP, in r²SCAN, PBEsol, RPBE and PBEsol+SOC, at 450 eV, with the datasets Al and Pt, about 15 Å of vacuum and no dipole correction. The structure is r²SCAN's, and in PBEsol and RPBE it's scaled evenly to that method's own bulk volume, without being relaxed again. PBEsol+SOC adds spin–orbit coupling to PBEsol's converged potential, without further self-consistency. The self-consistent run, which gives the work function, has a Gaussian smearing of 0.06 eV, and k-points that span 60 Å or more. In its fixed potential we took the bands and their slopes at 530 k-points in r²SCAN, on a mesh that is 3 times as fine near the Fermi level. Our own script then continued each level linearly across its cell of that mesh, found the chemical potential at 300 K, and averaged the number of open channels over the electrons' energies. The bulk's values are calculated likewise, along the same direction. The nominal thickness is that of a layer that holds the conductor's atoms at the bulk's mean volume for an atom. The excess energy is at 0 K, over as much of the bulk crystal as its atoms make. 1 fΩ m² is 10⁻¹⁵ Ω m², and one quantum is 77.5 µS.", "structure_found_by": "It's a flat cut through the crystal. It keeps r²SCAN's bulk lattice along its plane, in the shortest repeat. PBEsol relaxed all its atoms, both as cut and from a shaken start with no symmetry. The shaken one ended no lower, to within 6 meV, so r²SCAN then relaxed the other. Longer repeats and other packings weren't searched, so it needn't be the lowest form, and a real film might reconstruct or break up. r²SCAN's relaxation has 0.1 eV of smearing, and k-points that span 40 Å or more. With those it also tried a start with parallel moments and one with mixed signs. No moment of 0.1 μB stayed that lowers the cell by 3 meV, so the final runs start with no spin.", "tests": "Our sums gave free electrons' exact conductance within 1% in one, two and three dimensions, but they can miscount at a node or a small gap, usually upwards, unless the mesh there is very fine. Several metals' bulk conductances are within about 1% of those that a second code, our DFT code, gave by another method, and CoSi's and CuAl2's within 3%. A finer mesh moved most tested bulks' by at most about 1%. In seven films, of Cu, Ru, Mo, NiAl, MoP, CoSi and NbAs, a cutoff of 600 eV, 5 Å more vacuum, denser k-points or a finer mesh for the bands moved r²SCAN's conductance by at most 1.1%, its excess energy by 0.4% and its work function by 0.03 eV (0.7%). ", "lab_check": "The conductance hasn't been checked against measurements. The work functions missed our check, on 24 clean faces of ten elements, in films of 1.5 nm or more, against Derry, Kern and Worth's recommended values (as arXiv:1902.07811 quotes them). On average r²SCAN's were 0.28 eV (5.9%) off, PBEsol's 0.20 eV (4.2%) and RPBE's 0.41 eV (8.7%), mostly too low, where our mark was 5%. Their changes between faces were 38 to 43% off, against a mark of 35%, though about 89% had the right sign.", "results": {"r²SCAN": {"ballistic_conductance_along": {"[2-1-10]": {"in_quanta_of_2e2_over_h_per_nm_of_width": 4.45, "per_area_of_the_cross_section_per_fOhm_m2": 0.544, "the_bulk's_per_fOhm_m2": 0.484, "over_the_bulk's": 1.12, "quanta_with_the_chemical_potential_shifted_by_eV": {"-0.2": 4.72, "-0.1": 4.8, "+0.1": 3.91, "+0.2": 3.49}, "conductivity_over_the_bulk's_if_all_states_had_one_lifetime": 0.805}, "[01-1-1]": {"in_quanta_of_2e2_over_h_per_nm_of_width": 3.21, "per_area_of_the_cross_section_per_fOhm_m2": 0.392, "the_bulk's_per_fOhm_m2": 0.44, "over_the_bulk's": 0.891, "quanta_with_the_chemical_potential_shifted_by_eV": {"-0.2": 3.91, "-0.1": 3.71, "+0.1": 2.75, "+0.2": 2.2}, "conductivity_over_the_bulk's_if_all_states_had_one_lifetime": 0.416}}, "density_of_states_at_the_chemical_potential_per_eV_and_atom_of_the_conductor": 0.344, "the_bulk's_density_of_states": 0.167, "work_function_eV": 4.53, "excess_energy_eV_per_atom": 0.506, "excess_energy_per_nominal_surface_J_m2": 1.61}, "PBEsol": {"lengths_scaled_by": 0.9989, "ballistic_conductance_along": {"[2-1-10]": {"in_quanta_of_2e2_over_h_per_nm_of_width": 4.48, "per_area_of_the_cross_section_per_fOhm_m2": 0.548, "the_bulk's_per_fOhm_m2": 0.485, "over_the_bulk's": 1.13, "quanta_with_the_chemical_potential_shifted_by_eV": {"-0.2": 4.75, "-0.1": 4.8, "+0.1": 3.94, "+0.2": 3.59}, "conductivity_over_the_bulk's_if_all_states_had_one_lifetime": 0.795}, "[01-1-1]": {"in_quanta_of_2e2_over_h_per_nm_of_width": 3.23, "per_area_of_the_cross_section_per_fOhm_m2": 0.395, "the_bulk's_per_fOhm_m2": 0.446, "over_the_bulk's": 0.885, "quanta_with_the_chemical_potential_shifted_by_eV": {"-0.2": 4.08, "-0.1": 3.84, "+0.1": 2.72, "+0.2": 2.43}, "conductivity_over_the_bulk's_if_all_states_had_one_lifetime": 0.407}}, "density_of_states_at_the_chemical_potential_per_eV_and_atom_of_the_conductor": 0.365, "the_bulk's_density_of_states": 0.176, "work_function_eV": 4.52, "excess_energy_eV_per_atom": 0.514, "excess_energy_per_nominal_surface_J_m2": 1.64}, "RPBE": {"lengths_scaled_by": 1.0132, "ballistic_conductance_along": {"[2-1-10]": {"in_quanta_of_2e2_over_h_per_nm_of_width": 4.55, "per_area_of_the_cross_section_per_fOhm_m2": 0.549, "the_bulk's_per_fOhm_m2": 0.474, "over_the_bulk's": 1.16, "quanta_with_the_chemical_potential_shifted_by_eV": {"-0.2": 4.67, "-0.1": 4.74, "+0.1": 3.98, "+0.2": 3.63}, "conductivity_over_the_bulk's_if_all_states_had_one_lifetime": 0.808}, "[01-1-1]": {"in_quanta_of_2e2_over_h_per_nm_of_width": 3.18, "per_area_of_the_cross_section_per_fOhm_m2": 0.383, "the_bulk's_per_fOhm_m2": 0.434, "over_the_bulk's": 0.882, "quanta_with_the_chemical_potential_shifted_by_eV": {"-0.2": 4.09, "-0.1": 3.78, "+0.1": 2.76, "+0.2": 2.4}, "conductivity_over_the_bulk's_if_all_states_had_one_lifetime": 0.411}}, "density_of_states_at_the_chemical_potential_per_eV_and_atom_of_the_conductor": 0.369, "the_bulk's_density_of_states": 0.181, "work_function_eV": 4.33, "excess_energy_eV_per_atom": 0.415, "excess_energy_per_nominal_surface_J_m2": 1.29}, "PBEsol+SOC": {"lengths_scaled_by": 0.9989, "ballistic_conductance_along": {"[2-1-10]": {"in_quanta_of_2e2_over_h_per_nm_of_width": 4.06, "per_area_of_the_cross_section_per_fOhm_m2": 0.496, "the_bulk's_per_fOhm_m2": 0.478, "over_the_bulk's": 1.04, "quanta_with_the_chemical_potential_shifted_by_eV": {"-0.2": 4.2, "-0.1": 4.34, "+0.1": 3.73, "+0.2": 3.22}, "conductivity_over_the_bulk's_if_all_states_had_one_lifetime": 0.695}, "[01-1-1]": {"in_quanta_of_2e2_over_h_per_nm_of_width": 2.84, "per_area_of_the_cross_section_per_fOhm_m2": 0.348, "the_bulk's_per_fOhm_m2": 0.427, "over_the_bulk's": 0.815, "quanta_with_the_chemical_potential_shifted_by_eV": {"-0.2": 3.48, "-0.1": 3.42, "+0.1": 2.69, "+0.2": 2.11}, "conductivity_over_the_bulk's_if_all_states_had_one_lifetime": 0.357}}, "density_of_states_at_the_chemical_potential_per_eV_and_atom_of_the_conductor": 0.35, "the_bulk's_density_of_states": 0.178}}, "agreement_on_the_conductance_per_area": {"[2-1-10]": {"range_across_methods_as_percent_of_their_mean": 10, "it_is": "above the bulk's in every method"}, "[01-1-1]": {"range_across_methods_as_percent_of_their_mean": 12, "it_is": "below the bulk's in every method"}}, "inside_the_film": {"about": "In r²SCAN. The shares of the conductance along [2-1-10] weigh each state by its projections on the atoms' spheres, which favour d orbitals.", "layers": 9, "spacings_of_the_top_layers_in_the_bulk_and_here_A": [[0.083, 0.017], [0.083, 0.213], [1.948, 1.728]], "percent_of_the_conductance_by_layer_from_the_top": [["Al", 2.6], ["AlPt2", 29.6], ["Al", 3.2], ["Al", 1.8], ["AlPt2", 25.5], ["Al", 1.8], ["Al", 3.2], ["AlPt2", 29.6], ["Al", 2.6]]}, "structure_in_r²SCAN": {"repeat_A": [[4.2083, 0.0, 0.0], [0.0, 8.9475, 0.0]], "currents'_directions": {"[2-1-10]": [1.0, 0.0, 0.0], "[01-1-1]": [0.0, 1.0, 0.0]}, "atoms_A": [["Al", 2.104, -0.08, 7.594], ["Pt", 4.208, 4.647, 7.709], ["Al", 2.104, 6.091, 7.394], ["Pt", 4.208, 7.477, 7.729], ["Al", 2.104, 3.331, 7.824], ["Al", 4.208, 2.978, 9.551], ["Pt", 2.104, 7.414, 9.907], ["Al", 4.208, 0.0, 9.7], ["Pt", 2.104, 1.533, 9.493], ["Al", 4.208, 5.969, 9.849], ["Al", 2.104, 5.616, 11.576], ["Pt", 4.208, 1.47, 11.671], ["Al", 2.104, 2.857, 12.006], ["Pt", 4.208, 4.3, 11.691], ["Al", 2.104, 0.08, 11.806]]}, "run_times": ["r²SCAN relaxation of a bulk crystal, in VASP, 2 runs (5 atoms): 61 to 203 s each on 16 vCPUs (AMD EPYC, Intel Xeon).", "r²SCAN bands of a bulk crystal, in VASP (5 atoms): 246 s on 32 vCPUs (AMD EPYC).", "PBEsol relaxation of a bulk crystal, in VASP, 2 runs (5 atoms): 23 to 69 s each on 16 vCPUs (AMD EPYC).", "PBEsol bands of a bulk crystal, in VASP (5 atoms): 150 s on 32 vCPUs (Intel Xeon).", "RPBE relaxation of a bulk crystal, in VASP, 2 runs (5 atoms): 21 to 86 s each on 16 vCPUs (AMD EPYC).", "RPBE bands of a bulk crystal, in VASP (5 atoms): 104 s on 32 vCPUs (AMD EPYC).", "PBEsol bands with spin–orbit coupling of a bulk crystal, in VASP (5 atoms): 819 s on 32 vCPUs (AMD EPYC).", "PBEsol relaxation of a film, in VASP, 2 runs (15 atoms): 559 to 702 s each on 16 vCPUs (AMD EPYC, Intel Xeon).", "r²SCAN relaxation of a film, in VASP (15 atoms): 618 s on 16 vCPUs (AMD EPYC).", "r²SCAN single point of a film, in VASP, 2 runs (15 atoms): 618 to 765 s each on 16 vCPUs (AMD EPYC).", "r²SCAN bands of a film, in VASP (15 atoms): 5,379 s on 16 vCPUs (AMD EPYC).", "r²SCAN single point of a bulk crystal, in VASP (5 atoms): 388 s on 16 vCPUs (Intel Xeon).", "PBEsol bands of a film, in VASP (15 atoms): 2,754 s on 16 vCPUs (AMD EPYC).", "PBEsol single point of a bulk crystal, in VASP (5 atoms): 263 s on 16 vCPUs (AMD EPYC).", "RPBE bands of a film, in VASP (15 atoms): 4,347 s on 16 vCPUs (AMD EPYC).", "RPBE single point of a bulk crystal, in VASP (5 atoms): 156 s on 16 vCPUs (AMD EPYC).", "PBEsol bands with spin–orbit coupling of a film, in VASP (15 atoms): 21,047 s on 16 vCPUs (AMD EPYC)."]}